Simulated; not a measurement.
{"formula": "Ca3Co4Ga4", "space_group": "I-43m", "property": "relaxed structure and formation energy", "method": {"name": "r²SCAN", "program": "dft", "known_error": "On magnetic metals in our tests, it missed measured formation enthalpies by 0.08 eV per atom and volumes by 2% on average. Its competing phases and elements may have used any of our builds. Put on one zero, their energies agreed within 0.13 meV per atom in nine of ten, but about one magnetic run in fifty ended in another state."}, "notes": ["A learned potential took the relaxation's first steps, and DFT finished it. No distortion of lower symmetry was looked for, except any that an order of spins or orbitals brings, so the crystal may be unstable against one.", "The hull is built from a list of measured and predicted phases of these elements, in the same method. Most of those were relaxed by a learned potential and then loosely by DFT, which in a few left the potential's cell as it was.", "In our tests the cohesive energies of 22 transition metals missed by 0.4 eV per atom on average, and a compound carries its elements' errors in proportion.", "The states at the Fermi level are averaged over about 0.1 eV.", "The formation energy is relative to fcc Ca, ferromagnetic fcc Co (lower in r²SCAN than its usual form) and α-Ga.", "Our list of phases has no other structure of this formula, so none was compared.", "r²SCAN puts the magnetic metals Cr, Fe and Co too low in energy beside many of their compounds, so one that has been made can seem unstable, most of all where that element is among its competing phases. In our tests, the formation energies of CoSb, Co₂P, Zr₂Co, HfCo₂, FeGe, FeSi and Cr₃Si lay about 0.1 to 0.2 eV per atom above measured ones, but those of Pt's alloys with Cr or Fe (CrPt₃, FePt, FePt₃ and Fe₃Pt) lay about as far below.", "r²SCAN can give a metal moments that are too large, or that the real one lacks, and can choose the wrong order."], "caution": "Some of these results are doubtful; see the notes after them.", "values": {"formation_energy_eV_per_atom": -0.288, "energy_above_hull_meV_per_atom": 72, "cohesive_energy_eV_per_atom": 3.61, "band_gap_eV": 0.0, "states_at_fermi_level_per_eV_per_atom": 0.28, "unenhanced_sommerfeld_coefficient_mJ_per_K2_per_mol_of_atoms": 0.67, "density_g_per_cm3": 5.25, "volume_Å3_per_atom": 18.24, "magnetic_order": "antiferromagnetic", "kind_of_order_is_decided_in_this_method": true, "net_moment_μB_per_formula_unit": 0.0, "dimensions_of_bonding": 3, "is_polar": false, "nearest_neighbours_Å": {"Co–Ga": 2.35, "Ca–Ga": 3.04}, "neighbours": {"Ca": "8 Ga (4 at 3.04 and 4 at 3.47 Å), 4 Co at 3.08 Å and 4 Ca at 3.69 Å", "Co": "4 Ga (1 at 2.35 and 3 at 2.48 Å), 3 Co at 2.44 Å and 3 Ca at 3.08 Å", "Ga": "4 Co (1 at 2.35 and 3 at 2.48 Å) and 6 Ca (3 at 3.04 and 3 at 3.47 Å)"}, "shortest_distances_of_other_pairs_Å": {"Ga–Ga": 3.84}, "lowest_mixture_of_other_formulas": [{"formula": "Ca3Ga5", "space_group": "Cmcm", "share_of_atoms": 0.364, "formation_energy_eV_per_atom": -0.588, "structure_is_from": "the Materials Project"}, {"formula": "Co", "share_of_atoms": 0.364}, {"formula": "CaGa", "space_group": "Cmcm", "share_of_atoms": 0.273, "formation_energy_eV_per_atom": -0.534, "structure_is_from": "the Materials Project"}], "energy_above_that_mixture_meV_per_atom": 72}, "structure": {"cell": {"a": 7.376}, "sites": [["Ca", "6b", 0, 0.5, 0.5], ["Co", "8c", 0.1168, 0.1168, 0.1168], ["Ga", "8c", 0.301, 0.301, 0.301]], "relaxed_in": "r²SCAN", "before_relaxation": {"source": "a calculated one, made by putting other elements into a structure from the Materials Project or the Crystallography Open Database and relaxing it with the learned potential PET-OMat", "space_group": "I-43m", "cell": {"a": 7.384}, "sites": [["Ca", "6b", 0, 0.5, 0.5], ["Co", "8c", 0.1153, 0.1153, 0.1153], ["Ga", "8c", 0.3, 0.3, 0.3]]}}, "notes_on_the_results": {"notes": ["The relaxed crystal is itself among the listed phases, one built by analogy with a form of Ca₃Ni₄Ga₄.", "In its magnetic order, a distortion strains the crystal by up to 0.9% and shifts atoms by up to 0.07 Å, which is averaged out in the structure that is given.", "It has no gap, as the valence and conduction bands overlap, by at least 0.31 eV."]}, "run_times": {"relaxation_and_ground_state": ["r²SCAN single point, 8 runs: from 8 s (11 atoms, 6×6×6 k-mesh, light settings) to 32 s (11 atoms, 8×8×8 k-mesh, spin-polarised) on 4 vCPUs (AMD EPYC), summing to 2.7 min.", "r²SCAN single point, 4 runs (spin-polarised): from 12 s to 27 s (both of those: 22 atoms, 108 k-points, light settings) on 16 vCPUs (AMD EPYC), summing to 79 s.", "r²SCAN relaxation, 2 runs (11 atoms, 6×6×6 k-mesh, spin-polarised): 11 s (5 steps) and 32 s (6 steps) on 16 vCPUs (AMD EPYC).", "r²SCAN single point with band energies, 3 runs (11 atoms, 8×8×8 k-mesh, spin-polarised): from 23 s (bands at 15 k-points) to 70 s (bands at 239 k-points) on 16 vCPUs, summing to 2.1 min.", "Together these used 77 vCPU-minutes."]}}